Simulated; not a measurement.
{"formula": "BaAl4S7", "space_group": "Pmn2_1", "property": "lattice thermal conductivity", "of": {"temperature_K": 600}, "method": {"name": "the phonons' Boltzmann equation with three-phonon, four-phonon and isotope scattering, and wave-like tunnelling between branches, on forces from r²SCAN", "program": "The DFT code, phono3py 4.13 and FourPhonon 1.3, with our own scripts for the force constants", "known_error": "In our test of r²SCAN near 300 K on 7 crystals with such strongly damped phonons, it was typically a factor of 1.4 from the measured value, and mostly too low."}, "notes": ["The conductivity is a mean over directions, for the perfect lattice as it is at 0 K, whether or not that survives to this temperature.", "The force constants were fitted to the forces in 70 randomly displaced supercells, with Born charges found by perturbation theory with r²SCAN.", "The strongest bonds set the cubic forces' share, which says little of a loosely held atom.", "The carriers' medians are weighted by the heat that each mode carries, and that of the free path needn't be the product of the other two. These medians follow whichever modes still carry the heat, so more scattering can raise them.", "Branches are counted from the lowest at each wavevector.", "The phonons' mesh has 243 wavevectors, and a listed mode's share of the heat is that of all its equivalent wavevectors together. The modes nearest Γ also stand for the longer waves that the mesh misses, so their shares, and those of the lowest frequencies, depend on the mesh. The four-phonon rates are sampled at random, so the lifetime and share of a mode that is scattered mostly that way can be far off.", "Tunnelling between branches is in the conductivity, and is left out of the shares of the heat and of the medians.", "The grains' walls are taken to scatter every phonon. The values by axis within one grain have the bulk crystal's tunnelling.", "An element's sites are numbered in the order in which the structure lists them.", "Wavevectors q are in the reciprocal axes of the conventional cell.", "The remaining notes are on the crystal's structure and ground state.", "The gap in r²SCAN is typically 20 to 30% too narrow, by our tests."], "caution": "Some of these results are doubtful; see the notes after them.", "values": {"conductivity_W_per_m_K": 0.75, "conductivity_by_axis_W_per_m_K": {"a": 0.57, "b": 0.74, "c": 0.93}, "isotopically_pure_conductivity_W_per_m_K": 0.75, "conductivity_in_100_nm_grains_W_per_m_K": 0.73, "conductivity_by_axis_within_one_100_nm_grain_W_per_m_K": {"a": 0.56, "b": 0.72, "c": 0.9}, "frequency_below_which_heat_is_carried_in_100_nm_grains_cm-1": {"50%": 142, "90%": 437}, "percent_of_heat_by_the_lowest_three_branches_in_100_nm_grains": 25, "lattice_thermal_diffusivity_mm2_per_s": 0.43, "isochoric_heat_capacity_MJ_per_m3_K": 1.72, "heat_carriers": {"median_free_path_nm": 1.2, "median_speed_km_per_s": 1.5, "median_lifetime_ps": 0.87, "percent_of_heat_capacity_that_carries_half_the_heat": 7.2}, "frequency_below_which_heat_is_carried_cm-1": {"50%": 132, "90%": 433}, "percent_of_heat_by_frequency_cm-1": {"0 to 50": 31, "50 to 100": 13, "100 to 150": 10, "150 to 200": 14, "200 to 250": 8, "250 to 300": 5, "300 to 350": 6, "350 to 400": 2, "400 to 450": 4, "450 to 500": 4, "over 500": 4}, "percent_of_heat_by_branch": {"1": 9, "2": 11, "3": 7, "4": 1, "5": 2, "6": 0, "7 to 72": 69}, "modes_that_carry_the_most_heat": [{"branch": 3, "at": "q = (0, 0, 1/9)", "equivalent_wavevectors": 2, "frequency_cm-1": 31, "speed_km_per_s": 4.4, "lifetime_ps": 6.7, "percent_of_heat": 3.4}, {"branch": 2, "at": "q = (1/3, 1/9, 0)", "equivalent_wavevectors": 4, "frequency_cm-1": 24, "speed_km_per_s": 2.1, "lifetime_ps": 8.3, "percent_of_heat": 1.9}, {"branch": 3, "at": "q = (0, 1/9, 0)", "equivalent_wavevectors": 2, "frequency_cm-1": 28, "speed_km_per_s": 4.2, "lifetime_ps": 4.3, "percent_of_heat": 1.9}, {"branch": 2, "at": "q = (0, 0, 1/9)", "equivalent_wavevectors": 2, "frequency_cm-1": 16, "speed_km_per_s": 2.5, "lifetime_ps": 11, "percent_of_heat": 1.8}, {"branch": 2, "at": "q = (0, 1/9, 0)", "equivalent_wavevectors": 2, "frequency_cm-1": 16, "speed_km_per_s": 2.5, "lifetime_ps": 10, "percent_of_heat": 1.6}, {"branch": 2, "at": "q = (1/3, 0, 0)", "equivalent_wavevectors": 2, "frequency_cm-1": 19, "speed_km_per_s": 2.3, "lifetime_ps": 7.5, "percent_of_heat": 1.4}, {"branch": 3, "at": "q = (0, 1/9, 1/9)", "equivalent_wavevectors": 4, "frequency_cm-1": 37, "speed_km_per_s": 3.2, "lifetime_ps": 2.9, "percent_of_heat": 1.3}, {"branch": 1, "at": "q = (0, 1/9, 0)", "equivalent_wavevectors": 2, "frequency_cm-1": 14, "speed_km_per_s": 2.1, "lifetime_ps": 12, "percent_of_heat": 1.3}], "heat_capacity_weighted_anharmonic_linewidth_percent_of_frequency": 6.1, "that_linewidth_without_four_phonon_scattering_percent": 4.0, "cubic_forces_at_classical_thermal_displacements_percent_of_harmonic": 24, "four_phonon_percent_of_heat_carrying_phonons_scattering": 23, "tunnelling_percent_of_conductivity": 45}, "structure": {"cell": {"a": 14.908, "b": 6.253, "c": 5.924}, "sites": [["Ba", "2a", 0, 0.1566, 0], ["Al", "4b", 0.1194, 0.6711, 0.4009], ["Al", "4b", 0.2479, 0.1848, 0.4179], ["S", "2a", 0, 0.856, 0.5152], ["S", "4b", 0.1168, 0.3283, 0.5058], ["S", "4b", 0.1193, 0.6939, 0.0232], ["S", "4b", 0.2511, 0.1672, 0.0286]], "relaxed_in": "r²SCAN", "starting_structure": "a measured one from the Crystallography Open Database"}, "ground_state": {"method": "r²SCAN", "program": "dft", "energy_above_hull_meV_per_atom": 0, "magnetic_order": "none"}, "notes_on_the_results": {"notes": ["The conductivity would be 19% higher without four-phonon scattering, and unchanged in the relaxation-time approximation.", "Our own correction for the longest sound waves, which phono3py's mesh samples poorly, gives 5% of the conductivity.", "Tunnelling isn't calculated again for the mean values without four-phonon scattering, with one isotope of each element and in grains, but is held at 0.34 W/(m K).", "By the fitted force constants, the lowest optical mode at Γ is 37 cm⁻¹, moving the atoms mostly along c, with 98% of its kinetic energy on Ba; and the lowest mode of the waves that double the cell, at q = (1/2, 0, 0), is 24 cm⁻¹, moving the atoms mostly along b, with 44% of its kinetic energy on Ba, 39% on S (11% on S3 and 11% on S2) and 17% on Al. Under 40 cm⁻¹ the fit can be off by tens of cm⁻¹, and can hide a weak instability.", "At 600 K its phonons are strongly damped. Heat then also shifts their frequencies, which is left out, and can change the value by a third or more.", "A separate calculation of its harmonic spectrum, by frozen waves, found no imaginary mode at its own wavevectors."]}, "run_times": {"this_property": ["Drawing of randomly displaced supercells: 2 s on 4 vCPUs (AMD EPYC).", "r²SCAN single point, 74 runs: from 9 s (72 atoms, 3 k-points) to 55 s (120 atoms, 8 k-points) on 16 vCPUs (AMD EPYC), summing to 21 min.", "r²SCAN DFPT permittivity and Born charges with their ground state (24 atoms, 18 k-points, further k-points of its own for the field's response): 18 s on 16 vCPUs (AMD EPYC).", "phono3py and FourPhonon, phonon Boltzmann transport with three-phonon scattering and randomly sampled four-phonon processes, after a fit of force constants to given forces (24 atoms, 243 three-phonon q-points): 6.5 min on 16 vCPUs (AMD EPYC).", "Together these used 7.4 vCPU-hours."]}}